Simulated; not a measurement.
{"formula": "K2YUTe4", "space_group": "P2/m", "property": "orbital make-up of the electronic states", "method": {"name": "r²SCAN+rVV10, with Löwdin's projections of the states", "program": "our DFT code", "known_error": "In our tests on 61 crystals, our DFT code and VASP agreed within 0.05 eV on a centre and 1 point on a share nine times in ten, but another choice of orbitals often changes a share by 10 to 60% of itself, and typically moves a centre by 0.1 eV, or by 0.3 for an early metal's d and 0.7 for a metal's p."}, "notes": ["Our DFT code projects the states on free atoms' orbitals, made orthogonal by Löwdin's method, and our own script averages over energy, so counts and shares are approximate.", "A shell's centre is the mean energy of the middle 80% of its filled states, over all its element's atoms, and its marks are the means around their 10% and 90% points. Its count includes its share of the bonds, so a formally empty shell has one too.", "Energies are from the valence-band top, and states are counted down to −12 eV, or −17 for K 3p, Y 4d, U 6d, Te 5s and Te 5p. A shell may have gaps between its marks, so its centre is a mean and needn't be a level. Weight in a distant band can pull a mark far out, and the centre too.", "In reality the 5f states of U are much changed by spin–orbit coupling and by correlation, which are left out, so their figures are only a rough guide.", "The shares of the highest filled and the lowest empty state are means over any states that are degenerate with them. Those within 0.3 eV can differ, since a flatter band nearby can outweigh that state.", "The rest of the states lies in shells that aren't named, such as most elements' outer s, or in no orbital, as between the atoms. Most metals' empty p shells aren't projected on, so their neighbours' counts and shares take in part of that weight.", "The d shells of Y and U are wide enough to take in part of the neighbours' states, so their weight in the filled states can be too high.", "These states are calculated without spin–orbit coupling, which would split Te 5p.", "The remaining notes are on the crystal's structure and ground state.", "A partly filled 5f shell has several states in r²SCAN, and a calculation can end in one that is up to 0.1 eV per atom above the lowest, with another gap and another ranking of the magnetic orders.", "The ground state's moments on uranium are the spins alone, without the orbital moments that spin–orbit coupling brings. The real moments on uranium, and their order, may be quite different, or they may vanish.", "Spin–orbit coupling, which is left out, splits the 5f bands of uranium, and may change the band gap markedly.", "r²SCAN+rVV10 can choose the wrong magnetic order, or give one to a crystal that really has none."], "caution": "The crystal's structure or ground state is in some doubt; see the notes after the results.", "values": {"filled_shells": {"K 3p": {"electrons_per_atom": 6.0, "centre_eV": -14.94, "lower_mark_eV": -15.1, "upper_mark_eV": -14.8}, "Y 4d": {"electrons_per_atom": 1.8, "centre_eV": null, "lower_mark_eV": null, "upper_mark_eV": -2.3}, "U 6d": {"electrons_per_atom": 2.0, "centre_eV": null, "lower_mark_eV": null, "upper_mark_eV": -2.4}, "U 5f": {"electrons_per_atom": 3.2, "centre_eV": -0.22, "lower_mark_eV": -1.5, "upper_mark_eV": -0.1}, "Te 5s": {"electrons_per_atom": 1.7, "centre_eV": -11.27, "lower_mark_eV": -11.6, "upper_mark_eV": -10.9}, "Te 5p": {"electrons_per_atom": 4.8, "centre_eV": -2.86, "lower_mark_eV": -4.0, "upper_mark_eV": -2.0}}, "shares_within_0.3_eV_of_the_valence_band_top_percent": {"U 5f": 94, "Te 5p": 3, "Y 4d": 1, "U 6d": 1, "the rest": 1}, "shares_within_0.3_eV_of_the_conduction_band_bottom_percent": {"U 6d": 38, "Y 4d": 37, "Te 5p": 8, "U 5f": 3, "the rest": 13}, "shares_of_the_highest_filled_state_percent": {"U 5f": 94, "Te 5p": 5}, "shares_of_the_lowest_empty_state_percent": {"U 6d": 45, "Y 4d": 34, "Te 5p": 7, "the rest": 14}}, "structure": {"cell": {"a": 7.858, "b": 4.53, "c": 8.511, "beta": 107.86}, "sites": [["K", "1a", 0, 0, 0], ["K", "1e", 0.5, 0.5, 0], ["Y", "1f", 0, 0.5, 0.5], ["U", "1g", 0.5, 0, 0.5], ["Te", "2m", 0.2315, 0, 0.7133], ["Te", "2n", 0.2543, 0.5, 0.2833]], "relaxed_in": "r²SCAN+rVV10", "starting_structure": "a calculated one from the Alexandria database"}, "ground_state": {"method": "r²SCAN+rVV10", "program": "our DFT code", "energy_above_hull_meV_per_atom": 3, "magnetic_order": "antiferromagnetic"}, "notes_on_the_results": {"notes": ["Part of Y 4d lies far down, among the s bands, which pull its lower mark down to −9.5 eV, and can pull its centre too, which comes out at −3.48 eV, so neither is given as a value.", "Part of U 6d lies far down, among the s bands, which pull its lower mark down to −11.3 eV, and can pull its centre too, which comes out at −3.98 eV, so neither is given as a value.", "The highest energy at which K 3p holds most of the states is −14.78 eV, and the next band begins 2.80 eV above that.", "The remaining notes are on the crystal's structure and ground state.", "In r²SCAN+rVV10, a gap as narrow as this crystal's is often half the real one, or less."]}, "run_times": {"this_property": ["Our DFT code, r²SCAN+rVV10 single point with density of states (16 atoms, 63 k-points, 360-point k-mesh for the density of states, spin-polarised): 11 min on 16 vCPUs (Intel Xeon)."]}}